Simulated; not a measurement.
{"molecule": "tBuNH2", "what": "How tert-butylamine ionises, takes up an electron and breaks into ions, in the gas", "formula": "C4H11N", "smiles": "CC(C)(C)N", "about": "Each species is calculated as one molecule in vacuum, in its lowest form found. Molecules are chosen to fill series, and some have never been made.", "series": ["The ions of the primary amines RNH2, in the gas", "Ions by the loss of CH3 from the primary amines RNH2, in the gas", "Ions by the loss of NH2 from the primary amines RNH2, in the gas", "Ions by the loss of H from the primary amines RNH2, in the gas"], "method": {"program": "PySCF 2.15.1, with density fitting. Our own code converges most of its orbitals, by direct minimisation, moves the atoms, and does some of its sums in a faster order.", "structures": "Relaxed in ωB97X-D3(BJ) and def2-TZVP (def2-SVP on C and H past 12 atoms), with core potentials beyond Kr, and with diffuse s and p functions for an anion. Differences of its forces gave the harmonic vibrations. Hirshfeld's charges and spins rest on spherical, spin-restricted Hartree–Fock atoms in their ground configurations, with fractional fillings.", "search": "A neutral's shapes, conformers and spins were searched with the learned potential OrbMol-v2, and then with DFT. Each ion was relaxed in its likely spins, first in def2-SVP, from the neutral's structure, from forms that the potential proposed and, with up to 8 atoms, from stretched and bent ones. It's the lowest form that any start reached, even if its bonds changed. Other isomers weren't searched for, and may lie lower.", "energies": "Differences of single points on those structures, with all electrons and scalar relativity (X2C), in x2c-TZVPPall with diffuse s, p and d functions (on H, x2c-TZVPall with a diffuse s). Each electronic state is the lowest found in ωB97X-D3(BJ), and the other methods start from it. Open shells are unrestricted, and so is a singlet where that was found to lower it. The main method is ωB97M-V, whose VV10 term is added after convergence, and B2GP-PLYP is a double hybrid. Each species has the spin that is lowest in ωB97M-V, unless all three other functionals put another lower. PBE0, and r²SCAN more so, tend to spread a hole or an extra electron too widely, which makes such ions too stable. An anion counts only if it holds its electron, in ωB97M-V and at its own structure, since the energy of one that doesn't depends on the basis.", "CCSD(T)": "On BHandHLYP's determinant of the same state, in x2c-QZVPPall with diffuse s to f functions (on H, x2c-TZVPPall with diffuse s and p). The empty orbitals are cut to the natural ones with fillings over about 10⁻⁴, and MP2 adds the rest. The valence is correlated, with the outer core of groups 1 to 12 and the filled d shell of groups 13 and 14. It isn't extrapolated to a complete basis.", "shared_terms": "Every method's value includes the same spin–orbit shift, from two-component X2C with Boettger's screening, in a split-valence basis, with 30% exact and 70% non-collinear Slater exchange, whose spin part is scaled where a transition metal's spin would otherwise change. In tests that scaling itself lowered a state by up to 0.14 eV (2% of an ionisation energy), and which states had it isn't recorded. The shift can also miss much of a degenerate level's lowering, which matters most in small radicals of heavy metals. Adiabatic values and thresholds are for 0 K, with the same unscaled zero-point energies. Vertical ones have none. An affinity is positive where the anion lies below the neutral.", "neutrals_whose_search_was_refined_in_PBE0-D3(BJ)_in_dft": ["tBuNH2", "CH3", "tBu", "NH2", "NHtBu"]}, "checks_against_measurements": ["On 58 measured vertical ionisation energies of main-group molecules (all closed-shell, and mostly halides, hydrides and organics), ωB97M-V is off by a mean of 0.14 eV (1.3%), which passes the limit of 3% that was set beforehand, as do its trends. Its mean signed error is -0.7%, and its largest is 0.64 eV. Its differences between related molecules are 8% off, and 123 of the 123 that are clearly not zero have the right sign. The other methods' mean errors are PBE0-D3(BJ) 2.6% on 58, r²SCAN-D4 3.9% on 58, B2GP-PLYP-D3(BJ) 1.5% on 58, CCSD(T) 0.8% on 57.", "On 34 measured adiabatic ionisation energies of main-group molecules (mostly small hydrides, halides and alkyls, and none of Ga, In, Sn or Zn), ωB97M-V is off by a mean of 0.16 eV (1.6%), which passes the limit of 3% that was set beforehand, as do its trends. Its mean signed error is -1.5%, and its largest is 0.49 eV. Its differences between related molecules are 6% off, and 62 of the 63 that are clearly not zero have the right sign. The other methods' mean errors are PBE0-D3(BJ) 2.0% on 52, r²SCAN-D4 2.6% on 52, B2GP-PLYP-D3(BJ) 1.4% on 52, CCSD(T) 0.7% on 52. Cases that ωB97M-V was probably fitted to don't count for it.", "On 16 measured thresholds of dissociative ionisation (of halomethanes, three hydrides and three carbonyls), ωB97M-V is off by a mean of 0.25 eV (2.1%), which passes the limit of 3% that was set beforehand, as do its trends. Its mean signed error is -2.1%, and its largest is 0.86 eV. Its differences between related molecules are 8% off, and 20 of the 21 that are clearly not zero have the right sign. The other methods' mean errors are PBE0-D3(BJ) 0.8% on 16, r²SCAN-D4 2.1% on 16, B2GP-PLYP-D3(BJ) 4.0% on 16, CCSD(T) 1.0% on 14.", "Vertical affinities and the other thresholds have no check of their own."], "check_of_the_search": "120 of these molecules, of up to 25 atoms, were drawn at random and calculated again from other starts, with twice the search. Of 63 main-group ones, 59 kept their ionisation energies and adiabatic affinity within 0.05 eV (about 0.5% of an ionisation energy), and in 1 a value changed by over 0.2 eV or only one search found the ion. Of 57 with a transition metal, 54 kept their ionisation energies and adiabatic affinity within 0.05 eV (about 0.5% of an ionisation energy), and in none a value changed by over 0.2 eV or only one search found the ion.", "check_in_a_second_code": "Psi4 1.11 repeated ωB97M-V's single points for 56 small molecules drawn at random, from its own first guess and with no search for the electronic state. Of 99 adiabatic ionisation energies and affinities, 88 agree within 0.02 eV (about 0.2% of an ionisation energy, or 1% of an affinity), and 9 differ by over 0.1 eV. In 8 of those Psi4's total energies are the higher, as they would be if it stopped in a higher state. The median difference is 0.3 meV. ", "ionisation": {"vertical_ionisation_energy": {"eV": {"ωB97M-V": 9.29, "PBE0-D3(BJ)": 9.1, "r²SCAN-D4": 9.0, "B2GP-PLYP-D3(BJ)": 9.27, "CCSD(T)": 9.37}, "agreement": "They agree on its sign, and span 0.37 eV (4% of ωB97M-V's).", "of_which_eV": {"spin–orbit": 0.0}}, "adiabatic_ionisation_energy": {"eV": {"ωB97M-V": 8.53, "PBE0-D3(BJ)": 8.35, "r²SCAN-D4": 8.26, "B2GP-PLYP-D3(BJ)": 8.51, "CCSD(T)": 8.63}, "agreement": "They agree on its sign, and span 0.37 eV (4% of ωB97M-V's).", "of_which_eV": {"zero-point": -0.05, "spin–orbit": 0.0}}, "the_ion's_relaxation_from_the_neutral's_structure_in_ωB97M-V_eV": -0.71, "the_orbital_that_is_emptied_in_ωB97M-V": {"percent_on": {"N 2p": 72, "C 2p": 16, "N 2s": 5}, "rms_radius_Å": 1.4, "without_that_electron_it_is_a": "doublet"}}, "attachment": {"notes": ["At the neutral's structure, tBuNH2⁻ isn't bound in these calculations, so no vertical affinity is given.", "No form of tBuNH2⁻ was found that holds its electron and lies less than 1 eV above tBuNH2, in ωB97X-D3(BJ) and without zero-point energy."]}, "breaking": {"a_threshold_is": "The least energy that an electron has to bring, for two parts at rest in their lowest forms. An ion can appear later than that, since no barrier or rate of breaking is calculated, and attachment happens only at the molecule's resonances, which aren't calculated either. A negative threshold means that the step gives out energy. To break a bond into neutrals or an ion pair, an electron usually has to excite the molecule first, which can take several eV more than the energy given. Only the breaks that are listed were calculated, and another, such as one within a ligand or the loss of H2 or HX, may need less.", "breaks": [{"parts": [{"species": "(CH3)2CNH2", "spins": {"(CH3)2CNH2": "doublet", "(CH3)2CNH2⁺": "singlet", "(CH3)2CNH2⁻": "singlet"}, "in_ωB97M-V_eV": {"adiabatic ionisation energy": 5.21, "adiabatic electron affinity": -0.32}}, {"species": "CH3", "name": "methyl radical", "spins": {"CH3": "doublet", "CH3⁺": "singlet", "CH3⁻": "singlet"}, "in_ωB97M-V_eV": {"adiabatic ionisation energy": 9.74, "adiabatic electron affinity": 0.05}}], "thresholds": [{"bond dissociation energy at 0 K": "tBuNH2 → (CH3)2CNH2 + CH3", "eV": {"ωB97M-V": 3.44, "PBE0-D3(BJ)": 3.25, "r²SCAN-D4": 3.03, "B2GP-PLYP-D3(BJ)": 3.33, "CCSD(T)": 3.5}, "agreement": "They agree on its sign, and span 0.47 eV (14% of ωB97M-V's).", "of_which_eV": {"zero-point": -0.32, "spin–orbit": 0.0}}, {"dissociative ionisation": "e⁻ + tBuNH2 → (CH3)2CNH2⁺ + CH3 + 2 e⁻", "eV": {"ωB97M-V": 8.65, "PBE0-D3(BJ)": 8.57, "r²SCAN-D4": 8.4, "B2GP-PLYP-D3(BJ)": 8.56, "CCSD(T)": 8.77}, "of_which_eV": {"zero-point": -0.23, "spin–orbit": 0.0}}, {"dissociative ionisation": "e⁻ + tBuNH2 → (CH3)2CNH2 + CH3⁺ + 2 e⁻", "eV": {"ωB97M-V": 13.17, "PBE0-D3(BJ)": 13.24, "r²SCAN-D4": 13.18, "B2GP-PLYP-D3(BJ)": 13.1, "CCSD(T)": 13.3}, "of_which_eV": {"zero-point": -0.28, "spin–orbit": 0.0}}, {"dissociative attachment": "e⁻ + tBuNH2 → (CH3)2CNH2⁻ + CH3", "eV": {"ωB97M-V": 3.76, "PBE0-D3(BJ)": 3.67, "r²SCAN-D4": 3.4, "B2GP-PLYP-D3(BJ)": 3.64, "CCSD(T)": 3.67}, "agreement": "They agree on its sign, and span 0.36 eV (10% of ωB97M-V's).", "of_which_eV": {"zero-point": -0.41, "spin–orbit": 0.0}}, {"dissociative attachment": "e⁻ + tBuNH2 → (CH3)2CNH2 + CH3⁻", "eV": {"ωB97M-V": 3.39, "PBE0-D3(BJ)": 3.32, "r²SCAN-D4": 3.16, "B2GP-PLYP-D3(BJ)": 3.38, "CCSD(T)": 3.44}, "agreement": "They agree on its sign, and span 0.28 eV (8% of ωB97M-V's).", "of_which_eV": {"zero-point": -0.35, "spin–orbit": 0.0}}, {"ion pair": "e⁻ + tBuNH2 → (CH3)2CNH2⁺ + CH3⁻ + e⁻", "eV": {"ωB97M-V": 8.59, "PBE0-D3(BJ)": 8.65, "r²SCAN-D4": 8.53, "B2GP-PLYP-D3(BJ)": 8.61, "CCSD(T)": 8.72}, "agreement": "They agree on its sign, and span 0.19 eV (2% of ωB97M-V's).", "of_which_eV": {"zero-point": -0.26, "spin–orbit": 0.0}}]}, {"parts": [{"species": "tBu", "name": "tert-butyl radical", "spins": {"tBu": "doublet", "tBu⁺": "singlet", "tBu⁻": "singlet"}, "in_ωB97M-V_eV": {"adiabatic ionisation energy": 6.61, "adiabatic electron affinity": -0.14}}, {"species": "NH2", "name": "amino radical", "spins": {"NH2": "doublet", "NH2⁺": "triplet", "NH2⁻": "singlet"}, "in_ωB97M-V_eV": {"adiabatic ionisation energy": 11.11, "adiabatic electron affinity": 0.67}}], "thresholds": [{"bond dissociation energy at 0 K": "tBuNH2 → tBu + NH2", "eV": {"ωB97M-V": 3.59, "PBE0-D3(BJ)": 3.4, "r²SCAN-D4": 3.19, "B2GP-PLYP-D3(BJ)": 3.49, "CCSD(T)": 3.63}, "agreement": "They agree on its sign, and span 0.44 eV (12% of ωB97M-V's).", "of_which_eV": {"zero-point": -0.35, "spin–orbit": 0.0}}, {"dissociative ionisation": "e⁻ + tBuNH2 → tBu⁺ + NH2 + 2 e⁻", "eV": {"ωB97M-V": 10.21, "PBE0-D3(BJ)": 10.14, "r²SCAN-D4": 9.97, "B2GP-PLYP-D3(BJ)": 10.2, "CCSD(T)": 10.43}, "of_which_eV": {"zero-point": -0.34, "spin–orbit": 0.0}}, {"dissociative ionisation": "e⁻ + tBuNH2 → tBu + NH2⁺ + 2 e⁻", "eV": {"ωB97M-V": 14.7, "PBE0-D3(BJ)": 14.49, "r²SCAN-D4": 14.27, "B2GP-PLYP-D3(BJ)": 14.57, "CCSD(T)": 14.75}, "of_which_eV": {"zero-point": -0.41, "spin–orbit": 0.0}}, {"dissociative attachment": "e⁻ + tBuNH2 → tBu⁻ + NH2", "eV": {"ωB97M-V": 3.73, "PBE0-D3(BJ)": 3.64, "r²SCAN-D4": 3.42, "B2GP-PLYP-D3(BJ)": 3.63, "CCSD(T)": 3.64}, "agreement": "They agree on its sign, and span 0.31 eV (8% of ωB97M-V's).", "of_which_eV": {"zero-point": -0.42, "spin–orbit": 0.0}}, {"dissociative attachment": "e⁻ + tBuNH2 → tBu + NH2⁻", "eV": {"ωB97M-V": 2.92, "PBE0-D3(BJ)": 2.86, "r²SCAN-D4": 2.65, "B2GP-PLYP-D3(BJ)": 2.85, "CCSD(T)": 2.9}, "agreement": "They agree on its sign, and span 0.27 eV (9% of ωB97M-V's).", "of_which_eV": {"zero-point": -0.36, "spin–orbit": 0.0}}, {"ion pair": "e⁻ + tBuNH2 → tBu⁺ + NH2⁻ + e⁻", "eV": {"ωB97M-V": 9.54, "PBE0-D3(BJ)": 9.6, "r²SCAN-D4": 9.43, "B2GP-PLYP-D3(BJ)": 9.56, "CCSD(T)": 9.71}, "agreement": "They agree on its sign, and span 0.28 eV (3% of ωB97M-V's).", "of_which_eV": {"zero-point": -0.36, "spin–orbit": 0.0}}]}, {"parts": [{"species": "NHtBu", "name": "tert-butylaminyl radical", "spins": {"NHtBu": "doublet", "NHtBu⁺": "singlet", "NHtBu⁻": "singlet"}, "in_ωB97M-V_eV": {"adiabatic ionisation energy, to NHtBu⁺ (rearranged)": 4.91, "adiabatic electron affinity": 0.74}, "notes": ["NHtBu⁺ has 1 stretched or broken C–C bond (2.46 Å) and 1 new C–N contact at a bonding distance (1.47 Å).", "In the search's def2-SVP, the lowest form with the neutral's bonds is a triplet 4.4 eV higher, which may not be a minimum."]}, {"species": "H", "name": "hydrogen atom", "spins": {"H": "doublet", "H⁺": "singlet", "H⁻": "singlet"}, "in_ωB97M-V_eV": {"adiabatic ionisation energy": 13.45, "adiabatic electron affinity": 0.76}}], "thresholds": [{"bond dissociation energy at 0 K": "tBuNH2 → NHtBu + H", "eV": {"ωB97M-V": 4.25, "PBE0-D3(BJ)": 4.11, "r²SCAN-D4": 4.04, "B2GP-PLYP-D3(BJ)": 4.18, "CCSD(T)": 4.27}, "agreement": "They agree on its sign, and span 0.23 eV (5% of ωB97M-V's).", "of_which_eV": {"zero-point": -0.39, "spin–orbit": 0.0}}, {"dissociative ionisation": "e⁻ + tBuNH2 → NHtBu⁺ (rearranged) + H + 2 e⁻", "eV": {"ωB97M-V": 9.17, "PBE0-D3(BJ)": 9.05, "r²SCAN-D4": 9.07, "B2GP-PLYP-D3(BJ)": 9.1, "CCSD(T)": 9.3}, "of_which_eV": {"zero-point": -0.28, "spin–orbit": 0.0}}, {"dissociative ionisation": "e⁻ + tBuNH2 → NHtBu + H⁺ + 2 e⁻", "eV": {"ωB97M-V": 17.71, "PBE0-D3(BJ)": 17.74, "r²SCAN-D4": 17.64, "B2GP-PLYP-D3(BJ)": 17.76, "CCSD(T)": 17.87}, "of_which_eV": {"zero-point": -0.39, "spin–orbit": 0.0}}, {"dissociative attachment": "e⁻ + tBuNH2 → NHtBu⁻ + H", "eV": {"ωB97M-V": 3.52, "PBE0-D3(BJ)": 3.5, "r²SCAN-D4": 3.41, "B2GP-PLYP-D3(BJ)": 3.46, "CCSD(T)": 3.45}, "agreement": "They agree on its sign, and span 0.11 eV (3% of ωB97M-V's).", "of_which_eV": {"zero-point": -0.45, "spin–orbit": 0.0}}, {"dissociative attachment": "e⁻ + tBuNH2 → NHtBu + H⁻", "eV": {"ωB97M-V": 3.49, "PBE0-D3(BJ)": 3.52, "r²SCAN-D4": 3.36, "B2GP-PLYP-D3(BJ)": 3.67, "CCSD(T)": 3.55}, "agreement": "They agree on its sign, and span 0.31 eV (9% of ωB97M-V's).", "of_which_eV": {"zero-point": -0.39, "spin–orbit": 0.0}}, {"ion pair": "e⁻ + tBuNH2 → NHtBu⁺ (rearranged) + H⁻ + e⁻", "eV": {"ωB97M-V": 8.4, "PBE0-D3(BJ)": 8.47, "r²SCAN-D4": 8.4, "B2GP-PLYP-D3(BJ)": 8.59, "CCSD(T)": 8.58}, "agreement": "They agree on its sign, and span 0.19 eV (2% of ωB97M-V's).", "of_which_eV": {"zero-point": -0.28, "spin–orbit": 0.0}}]}, {"parts": [{"species": "CH3C(CH2)(CH3)NH2", "spins": {"CH3C(CH2)(CH3)NH2": "doublet", "CH3C(CH2)(CH3)NH2⁺": "singlet", "CH3C(CH2)(CH3)NH2⁻": "singlet"}, "in_ωB97M-V_eV": {"adiabatic ionisation energy, to CH3C(CH2)(CH3)NH2⁺ (rearranged)": 4.8, "adiabatic electron affinity": 0.27}, "notes": ["CH3C(CH2)(CH3)NH2⁺ has 1 stretched or broken C–C bond (2.54 Å) and 1 new C–C contact at a bonding distance (1.53 Å).", "In the search's def2-SVP, the lowest form with the neutral's bonds is a triplet 4.0 eV higher, which may not be a minimum."]}, {"species": "H", "name": "hydrogen atom", "spins": {"H": "doublet", "H⁺": "singlet", "H⁻": "singlet"}, "in_ωB97M-V_eV": {"adiabatic ionisation energy": 13.45, "adiabatic electron affinity": 0.76}}], "thresholds": [{"bond dissociation energy at 0 K": "tBuNH2 → CH3C(CH2)(CH3)NH2 + H", "eV": {"ωB97M-V": 4.32, "PBE0-D3(BJ)": 4.15, "r²SCAN-D4": 4.07, "B2GP-PLYP-D3(BJ)": 4.23, "CCSD(T)": 4.32}, "agreement": "They agree on its sign, and span 0.25 eV (6% of ωB97M-V's).", "of_which_eV": {"zero-point": -0.4, "spin–orbit": 0.0}}, {"dissociative ionisation": "e⁻ + tBuNH2 → CH3C(CH2)(CH3)NH2⁺ (rearranged) + H + 2 e⁻", "eV": {"ωB97M-V": 9.12, "PBE0-D3(BJ)": 9.01, "r²SCAN-D4": 9.04, "B2GP-PLYP-D3(BJ)": 9.07, "CCSD(T)": 9.27}, "of_which_eV": {"zero-point": -0.25, "spin–orbit": 0.0}}, {"dissociative ionisation": "e⁻ + tBuNH2 → CH3C(CH2)(CH3)NH2 + H⁺ + 2 e⁻", "eV": {"ωB97M-V": 17.77, "PBE0-D3(BJ)": 17.79, "r²SCAN-D4": 17.67, "B2GP-PLYP-D3(BJ)": 17.81, "CCSD(T)": 17.92}, "of_which_eV": {"zero-point": -0.4, "spin–orbit": 0.0}}, {"dissociative attachment": "e⁻ + tBuNH2 → CH3C(CH2)(CH3)NH2⁻ + H", "eV": {"ωB97M-V": 4.04, "PBE0-D3(BJ)": 4.05, "r²SCAN-D4": 3.99, "B2GP-PLYP-D3(BJ)": 4.04, "CCSD(T)": 4.01}, "agreement": "They agree on its sign, and span 0.06 eV (1% of ωB97M-V's).", "of_which_eV": {"zero-point": -0.44, "spin–orbit": 0.0}}, {"dissociative attachment": "e⁻ + tBuNH2 → CH3C(CH2)(CH3)NH2 + H⁻", "eV": {"ωB97M-V": 3.55, "PBE0-D3(BJ)": 3.57, "r²SCAN-D4": 3.39, "B2GP-PLYP-D3(BJ)": 3.72, "CCSD(T)": 3.6}, "agreement": "They agree on its sign, and span 0.33 eV (9% of ωB97M-V's).", "of_which_eV": {"zero-point": -0.4, "spin–orbit": 0.0}}, {"ion pair": "e⁻ + tBuNH2 → CH3C(CH2)(CH3)NH2⁺ (rearranged) + H⁻ + e⁻", "eV": {"ωB97M-V": 8.35, "PBE0-D3(BJ)": 8.42, "r²SCAN-D4": 8.36, "B2GP-PLYP-D3(BJ)": 8.56, "CCSD(T)": 8.55}, "agreement": "They agree on its sign, and span 0.21 eV (3% of ωB97M-V's).", "of_which_eV": {"zero-point": -0.25, "spin–orbit": 0.0}}]}], "notes": ["In ωB97M-V the lowest dissociative ionisation here is e⁻ + tBuNH2 → (CH3)2CNH2⁺ + CH3 + 2 e⁻, at 8.65 eV. It's the lowest in the other methods too.", "In ωB97M-V the lowest dissociative attachment here is e⁻ + tBuNH2 → tBu + NH2⁻, at 2.92 eV. It's the lowest in the other methods too."]}, "structures": [{"species": "tBuNH2", "spin": "singlet", "in_ωB97X-D3(BJ)": {"parts": [{"part": "CH3", "count": 1, "distances_Å": {"C–H": [1.103, 1.103, 1.103]}, "Hirshfeld_charge_e": -0.01}, {"part": "C", "count": 1, "distances_Å": {"C–C": 1.538}, "Hirshfeld_charge_e": 0.02}, {"part": "CH3", "count": 2, "distances_Å": {"C–C": 1.532, "C–H": [1.1, 1.102, 1.103]}, "Hirshfeld_charge_e": 0.01}, {"part": "NH2", "count": 1, "distances_Å": {"C–N": 1.474, "N–H": [1.015, 1.015]}, "Hirshfeld_charge_e": -0.05}], "zero_point_energy_eV": 4.062, "atoms_Å": "C 0.000 0.000 0.000; C 0.856 -1.146 0.565; C 0.439 -2.473 -0.077; C 2.338 -0.873 0.293; N 0.695 -1.292 2.023; H 0.127 0.101 -1.091; H -1.070 -0.177 0.201; H 0.280 0.960 0.464; H 1.048 -3.298 0.322; H -0.620 -2.695 0.137; H 0.562 -2.438 -1.171; H 2.531 -0.779 -0.788; H 2.957 -1.690 0.694; H 2.657 0.066 0.775; H 0.951 -0.428 2.490; H -0.279 -1.465 2.251"}}, {"species": "tBuNH2⁺", "spin": "doublet", "⟨S²⟩_in_ωB97M-V": 0.75, "starts_relaxed": {"by the learned potential": 46, "by DFT": 2}, "in_ωB97X-D3(BJ)": {"parts": [{"part": "CH3", "count": 1, "distances_Å": {"C–H": [1.099, 1.1, 1.101]}, "Hirshfeld_charge_e": 0.13, "Hirshfeld_spin": 0.03}, {"part": "C", "count": 1, "distances_Å": {"C–C": 1.531}, "Hirshfeld_charge_e": 0.06, "Hirshfeld_spin": 0.07}, {"part": "CH3", "count": 1, "distances_Å": {"C–C": 1.59, "C–H": [1.098, 1.098, 1.101]}, "Hirshfeld_charge_e": 0.17, "Hirshfeld_spin": 0.15}, {"part": "CH3", "count": 1, "distances_Å": {"C–C": 1.531, "C–H": [1.099, 1.1, 1.101]}, "Hirshfeld_charge_e": 0.13, "Hirshfeld_spin": 0.03}, {"part": "NH2", "count": 1, "distances_Å": {"C–N": 1.423, "N–H": [1.02, 1.02]}, "Hirshfeld_charge_e": 0.51, "Hirshfeld_spin": 0.72}], "zero_point_energy_eV": 4.014, "atoms_Å": "C 0.000 0.000 0.000; C -0.571 1.416 0.121; C -1.687 1.449 1.252; C 0.482 2.492 0.402; N -1.303 1.747 -1.053; H 0.471 -0.278 0.953; H -0.787 -0.739 -0.217; H 0.766 -0.042 -0.789; H -1.152 1.197 2.181; H -2.468 0.700 1.064; H -2.130 2.450 1.346; H 1.255 2.490 -0.381; H 0.032 3.495 0.465; H 0.965 2.277 1.365; H -1.462 2.718 -1.323; H -1.786 1.030 -1.596"}}], "run_times": ["ωB97X-D3(BJ) relaxations of a neutral species, with its vibrations, and its single points in four functionals and with spin–orbit coupling, and its ions at that structure, its Hartree–Fock orbitals and its dipole in small fields, in PySCF, 8 runs (1 to 16 atoms): 6 to 925 s each on 4 vCPUs (AMD EPYC).", "CCSD(T) in a quadruple-zeta basis, in PySCF, 20 runs (12 to 16 atoms): 47 to 1,075 s each on 8 vCPUs (AMD EPYC, Intel Xeon).", "search over the ions' shapes, conformers and spins, with the learned potential OrbMol-v2, 7 runs (3 to 16 atoms): 16 to 163 s each on 4 vCPUs (AMD EPYC, Intel Xeon).", "ωB97X-D3(BJ) relaxations of a cation, with its vibrations, and its single points in four functionals and with spin–orbit coupling, in PySCF, 8 runs (1 to 16 atoms): 4 to 662 s each on 4 vCPUs (AMD EPYC).", "ωB97X-D3(BJ) relaxations of an anion, in PySCF (16 atoms): 57 s on 4 vCPUs (AMD EPYC).", "search over shapes, conformers and spins, with the learned potential OrbMol-v2, 2 runs (12 to 15 atoms): 22 to 34 s each on 4 vCPUs (AMD EPYC).", "ωB97X-D3(BJ) relaxations of an anion, with its vibrations, and its single points in four functionals and with spin–orbit coupling, in PySCF, 7 runs (1 to 15 atoms): 4 to 484 s each on 4 vCPUs (AMD EPYC).", "CCSD(T) in a quadruple-zeta basis, in PySCF, 9 runs (1 to 4 atoms): 4 to 14 s each on 4 vCPUs (AMD EPYC)."]}